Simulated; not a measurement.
{"formula": "KHC4O4Cl2", "space_group": "P1", "property": "electronic permittivity and Born charges", "method": {"name": "HSE06 perturbation theory, with the ions held, on the structure from r²SCAN", "program": "dft", "known_error": "In our tests of HSE06 on 19 crystals without moments, the electronic permittivity was typically 2% from the measured one, and at worst 35% too low, but no tested crystal was molecular or hydrogen-bonded."}, "notes": ["The indices and the reflectance, at normal incidence, hold well below the gap and above the vibrations, and the polarisability is by Clausius and Mossotti's relation. A single permittivity is a mean over directions, and the single index and the reflectance follow from the mean electronic permittivity. The principal indices are listed lowest first, and the birefringence is their spread.", "Tensors have x along a and y in the plane of a and b, and a Born tensor is that of the atom at its site's listed position, with a row for each direction of the field. An element's sites are numbered in the structure's order.", "The structure's stability wasn't tested in HSE06.", "The remaining notes are on the crystal's structure and ground state.", "The gap in r²SCAN is typically 20 to 30% too narrow, by our tests."], "caution": "Some of these results are doubtful; see the notes after them.", "values": {"electronic_permittivity": 2.58, "refractive_index": 1.61, "principal_refractive_indices": [1.48, 1.619, 1.709], "birefringence": 0.229, "reflectance_below_the_gap": 0.054, "electronic_polarisability_Å3_per_formula_unit": 14.5, "electronic_permittivity_tensor": [[2.49, 0.12, -0.29], [0.12, 2.76, -0.09], [-0.29, -0.09, 2.48]], "born_charges_e": [{"site": "K1", "mean": 1.33, "tensor": [[1.2, 0.01, -0.05], [0, 1.48, 0.09], [-0.02, 0.04, 1.29]]}, {"site": "K2", "mean": 1.32, "tensor": [[1.24, 0, -0.06], [0.01, 1.45, 0.11], [-0.01, 0.07, 1.26]]}, {"site": "H1", "mean": 1.17, "tensor": [[1.96, -0.06, -1.21], [0.6, 0.16, -0.53], [-1.27, 0.04, 1.38]]}, {"site": "H2", "mean": 0.99, "tensor": [[0.58, 0.37, 0.67], [-0.02, 0.32, -0.17], [0.49, 0.61, 2.07]]}, {"site": "C1", "mean": 0.25, "tensor": [[0.7, 0.14, -0.67], [0.26, -0.36, -0.24], [-0.64, -0.1, 0.43]]}, {"site": "C2", "mean": 1.86, "tensor": [[1.91, 0.3, -1.13], [0.49, 2.12, -0.43], [-1.19, -0.33, 1.54]]}, {"site": "C3", "mean": 1.89, "tensor": [[1.17, -0.02, 0.95], [-0.23, 2.28, -0.01], [1.11, -0.31, 2.21]]}, {"site": "C4", "mean": 0.02, "tensor": [[-0.58, -0.24, 0.51], [-0.37, 1.04, 0.37], [0.48, 0.23, -0.4]]}, {"site": "C5", "mean": -0.11, "tensor": [[-0.74, -0.29, 0.6], [-0.48, 0.9, 0.45], [0.59, 0.27, -0.51]]}, {"site": "C6", "mean": 1.84, "tensor": [[1.1, -0.05, 1.08], [-0.3, 2.28, 0.04], [1.25, -0.26, 2.15]]}, {"site": "C7", "mean": 1.82, "tensor": [[1.75, 0.35, -1.07], [0.39, 2.28, -0.42], [-1.13, -0.48, 1.44]]}, {"site": "C8", "mean": 0.38, "tensor": [[0.82, 0.25, -0.75], [0.28, -0.21, -0.27], [-0.71, -0.22, 0.52]]}, {"site": "O1", "mean": -1.59, "tensor": [[-1.86, -0.51, 1.07], [-0.89, -1.46, 0.78], [1.12, 0.46, -1.43]]}, {"site": "O2", "mean": -1.21, "tensor": [[-1.09, 0.27, 0.41], [0.23, -1.57, -0.23], [0.43, -0.22, -0.97]]}, {"site": "O3", "mean": -1.33, "tensor": [[-0.96, -0.33, -0.57], [-0.12, -1.45, -0.36], [-0.5, -0.41, -1.58]]}, {"site": "O4", "mean": -1.47, "tensor": [[-0.97, 0.08, -0.73], [0.27, -1.25, 0.38], [-0.86, 0.31, -2.19]]}, {"site": "O5", "mean": -1.58, "tensor": [[-1.08, 0.14, -0.72], [0.34, -1.48, 0.36], [-0.83, 0.43, -2.17]]}, {"site": "O6", "mean": -1.41, "tensor": [[-1.04, -0.35, -0.63], [-0.11, -1.5, -0.36], [-0.6, -0.41, -1.69]]}, {"site": "O7", "mean": -1.29, "tensor": [[-1.12, 0.19, 0.39], [0.23, -1.76, -0.21], [0.4, -0.1, -0.97]]}, {"site": "O8", "mean": -1.65, "tensor": [[-1.82, -0.52, 0.98], [-0.82, -1.63, 0.78], [1.04, 0.53, -1.49]]}, {"site": "Cl1", "mean": -0.32, "tensor": [[-0.53, 0.13, 0.47], [-0.06, -0.02, 0.12], [0.42, -0.07, -0.42]]}, {"site": "Cl2", "mean": -0.3, "tensor": [[-0.49, 0.12, 0.45], [-0.08, -0.02, 0.13], [0.41, -0.09, -0.39]]}, {"site": "Cl3", "mean": -0.32, "tensor": [[-0.07, 0.02, 0.02], [0.19, -0.84, -0.2], [0.02, -0.02, -0.05]]}, {"site": "Cl4", "mean": -0.29, "tensor": [[-0.07, 0, 0.01], [0.18, -0.78, -0.19], [0.01, 0.01, -0.03]]}]}, "structure": {"cell": {"a": 5.086, "b": 7.863, "c": 8.936, "alpha": 81.29, "beta": 84.57, "gamma": 89.57}, "sites": [["K", "1a", 0, 0, 0], ["K", "1a", 0.3991, 0.3066, 0.7583], ["H", "1a", 0.2245, 0.6564, 0.8742], ["H", "1a", 0.6985, 0.1508, 0.3627], ["C", "1a", 0.5009, 0.387, 0.1943], ["C", "1a", 0.5196, 0.7957, 0.7498], ["C", "1a", 0.5527, 0.2074, 0.1601], ["C", "1a", 0.6453, 0.5259, 0.1319], ["C", "1a", 0.756, 0.7854, 0.6394], ["C", "1a", 0.8463, 0.1087, 0.6036], ["C", "1a", 0.8855, 0.5167, 0.0202], ["C", "1a", 0.8986, 0.9252, 0.5756], ["O", "1a", 0.4034, 0.6479, 0.7989], ["O", "1a", 0.4471, 0.9336, 0.7876], ["O", "1a", 0.4712, 0.1573, 0.05], ["O", "1a", 0.6738, 0.1043, 0.2592], ["O", "1a", 0.7247, 0.2031, 0.5053], ["O", "1a", 0.9336, 0.1563, 0.7153], ["O", "1a", 0.9537, 0.3736, 0.9892], ["O", "1a", 0.9973, 0.6607, 0.9678], ["Cl", "1a", 0.1684, 0.9119, 0.4482], ["Cl", "1a", 0.2301, 0.3946, 0.3223], ["Cl", "1a", 0.5629, 0.7249, 0.1795], ["Cl", "1a", 0.8376, 0.5851, 0.5934]], "relaxed_in": "r²SCAN", "starting_structure": "a measured one from the Crystallography Open Database"}, "ground_state": {"method": "r²SCAN", "program": "dft", "energy_above_hull_meV_per_atom": 246, "magnetic_order": "none"}, "notes_on_the_results": {"notes": ["Those differ slightly, which adds to the error of any difference between the runs, and can by itself fail a check.", "The field's k-mesh was a little too coarse. So HSE06's response is corrected by two thirds of the change that r²SCAN shows from that mesh to a converged one, since HSE06's electronic permittivity changed by about that share in our tests. Uncorrected, the mean electronic permittivity is 2.57."]}, "run_times": {"this_property": ["HSE06 single point (24 atoms, 8 k-points): 21 s on 16 vCPUs (AMD EPYC).", "HSE06 DFPT permittivity and Born charges with their ground state (24 atoms, 8 k-points): 8.4 min on 16 vCPUs (AMD EPYC).", "r²SCAN DFPT permittivity and Born charges with their ground state (24 atoms, 8 k-points): 46 s on 16 vCPUs (AMD EPYC).", "r²SCAN DFPT permittivity and Born charges with their ground state (24 atoms, 30 k-points, further k-points of its own for the field's response): 19 s on 16 vCPUs (AMD EPYC).", "Together these used 2.6 vCPU-hours."]}}